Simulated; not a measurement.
{"formula": "CsCaYCl6", "space_group": "P312", "property": "orbital make-up of the electronic states", "method": {"name": "r²SCAN+rVV10, with Löwdin's projections of the states", "program": "our DFT code", "known_error": "In our tests on 61 crystals, our DFT code and VASP agreed within 0.05 eV on a centre and 1 point on a share nine times in ten, but another choice of orbitals often changes a share by 10 to 60% of itself, and typically moves a centre by 0.1 eV, or by 0.3 for an early metal's d and 0.7 for a metal's p."}, "notes": ["Our DFT code projects the states on free atoms' orbitals, made orthogonal by Löwdin's method, and our own script averages over energy, so counts and shares are approximate.", "A shell's centre is the mean energy of the middle 80% of its filled states, over all its element's atoms, and its marks are the means around their 10% and 90% points. Its count includes its share of the bonds, so a formally empty shell has one too.", "Energies are from the valence-band top, and states are counted down to −17 eV. A shell may have gaps between its marks, so its centre is a mean and needn't be a level. Weight in a distant band can pull a mark far out, and the centre too.", "The shares of the highest filled and the lowest empty state are means over any states that are degenerate with them. Those within 0.3 eV can differ, since a flatter band nearby can outweigh that state.", "The rest of the states lies in shells that aren't named, such as most elements' outer s, or in no orbital, as between the atoms. Most metals' empty p shells aren't projected on, so their neighbours' counts and shares take in part of that weight.", "The empty d shell of Ca is projected on for the shares, and not for the counts.", "The empty d shell of Cs isn't projected on, so the other atoms' shares take in part of that weight.", "The d shells of Ca and Y are wide enough to take in part of the neighbours' states, so their weight in the filled states can be too high.", "These states are calculated without spin–orbit coupling, which would split Cs 5p.", "The remaining notes are on the crystal's structure and ground state.", "The gap of a halide in r²SCAN+rVV10 is typically 25 to 35% too narrow, by our tests."], "structure": {"cell": {"a": 7.054, "c": 7.351}, "sites": [["Cs", "1a", 0, 0, 0], ["Ca", "1d", "1/3", "2/3", 0.5], ["Y", "1f", "2/3", "1/3", 0.5], ["Cl", "6l", 0.3849, 0.0089, 0.7083]], "relaxed_in": "r²SCAN+rVV10", "starting_structure": "a calculated one from the Alexandria database"}, "values": {"filled_shells": {"Cs 5p": {"electrons_per_atom": 6.0, "centre_eV": -5.32, "lower_mark_eV": -5.3, "upper_mark_eV": -5.1}, "Y 4d": {"electrons_per_atom": 1.6, "centre_eV": null, "lower_mark_eV": null, "upper_mark_eV": -0.8}, "Cl 3p": {"electrons_per_atom": 5.6, "centre_eV": -0.78, "lower_mark_eV": -1.6, "upper_mark_eV": -0.1}}, "shares_within_0.3_eV_of_the_valence_band_top_percent": {"Cl 3p": 97, "Ca 3d": 1, "the rest": 1}, "shares_within_0.3_eV_of_the_conduction_band_bottom_percent": {"Y 4d": 78, "Cl 3p": 10, "Ca 3d": 4, "the rest": 8}, "shares_of_the_highest_filled_state_percent": {"Cl 3p": 99, "the rest": 1}, "shares_of_the_lowest_empty_state_percent": {"Y 4d": 75, "Cl 3p": 9, "Ca 3d": 7, "the rest": 9}}, "ground_state": {"method": "r²SCAN+rVV10", "program": "our DFT code", "energy_above_hull_meV_per_atom": 38, "magnetic_order": "none"}, "notes_on_the_results": {"notes": ["Part of Y 4d lies far down, among the s bands, which pull its lower mark down to −12.9 eV, and can pull its centre too, which comes out at −2.82 eV, so neither is given as a value.", "The highest energy at which Cs 5p holds most of the states is −5.30 eV, and the next band begins 3.30 eV above that."]}, "run_times": {"this_property": ["Our DFT code, r²SCAN+rVV10 single point with density of states, 2 runs (9 atoms, 4×4×4 k-mesh, 648-point k-mesh for the density of states): 29 to 32 s each on 16 vCPUs (Intel Xeon).", "Of these, the runs added for the analysis of the shells (methods run: r²SCAN+rVV10) used 8.5 vCPU-minutes.", "Of these, the runs added for the analysis of the band edges (methods run: r²SCAN+rVV10) used 7.7 vCPU-minutes.", "A calculation may also rest on runs that weren't added for it."]}}